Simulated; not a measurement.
{"formula": "YCo5Si3", "space_group": "P6_3/m", "property": "vacancy", "of": {"defect": "Si vacancy", "site": ["Si", "6h", 0.2465, 0.1275, 0.25], "charge": 0}, "method": {"name": "r²SCAN supercell, relaxed in a fixed cell", "program": "dft", "known_error": "In 25 pure metals the vacancy's energy was 0.3 eV from the measured one on average and up to 1.1 eV off; no alloy or metallic compound was checked, and of magnetic compounds only two oxides, whose O vacancies were 0.3 and 0.9 eV too high."}, "notes": ["It is in a ferromagnetic supercell of 162 atoms that repeats every 11.1 Å.", "In the compound the chemical potential of Si is at most its element's, and wherever it is lower, the vacancy costs less by as much.", "An element's sites are numbered in the order in which the structure lists them.", "The remaining notes are on the crystal's structure and ground state.", "r²SCAN puts the magnetic metals Cr, Fe and Co too low in energy beside many of their compounds, so one that has been made can seem unstable, most of all where that element is among its competing phases.", "r²SCAN can give a metal moments that are too large, or that the real one lacks, and can choose the wrong order."], "caution": "The crystal's structure or ground state is in some doubt; see the notes after the results.", "structure": {"cell": {"a": 14.567, "c": 3.684}, "sites": [["Y", "6h", 0.1012, 0.3936, 0.25], ["Co", "6h", 0.0302, 0.1247, 0.25], ["Co", "6h", 0.048, 0.7806, 0.25], ["Co", "6h", 0.2253, 0.6523, 0.25], ["Co", "6h", 0.4134, 0.1467, 0.25], ["Co", "6h", 0.5336, 0.0744, 0.25], ["Si", "6h", 0.063, 0.63, 0.25], ["Si", "6h", 0.2465, 0.1275, 0.25], ["Si", "6h", 0.5574, 0.3178, 0.25]], "relaxed_in": "r²SCAN", "starting_structure": "a calculated one from the Materials Project"}, "values": {"formation_energy_with_its_atom_put_in_its_element_eV": 2.88, "the_same_with_no_atom_moved_eV": 3.85, "element_as": "Si (space group Fd-3m)", "change_of_net_moment_muB": 4.3}, "ground_state": {"method": "r²SCAN", "program": "dft", "energy_above_hull_meV_per_atom": 40, "magnetic_order": "ferromagnetic", "kind_of_order_is_decided_in_this_method": false}, "notes_on_the_results": {"notes": ["Of the sites that DFT relaxed, the cheapest is Si2.", "Relaxing moves the nearest atoms: 7 Co by between 0.37 Å inwards and 0.38 Å outwards. The distances that shorten by 0.4 Å or more, to under 3.6 Å, are 4 Co–Co from 2.85 to 2.45 Å, 1 Co–Co from 3.68 to 3.11 Å, 5 Co–Co from 3.77 to 3.28 Å and 2 Co–Co from 4.04 to 3.40 Å.", "A learned potential (PET-OMat) gave DFT its first guesses, and found no other low minimum by pushing the atoms around this vacancy. Also relaxed: Si2 from the undistorted crystal, 0.20 eV higher (its largest move is Co's 0.56 Å and its shortest new contact is Co–Co at 3.22 Å); Si3, 0.54 eV higher (its largest move is Y's 0.13 Å); Si1, 1.13 eV higher (its largest move is Co's 0.22 Å). That comparison is only on the relaxation's coarser k-points.", "The remaining notes are on the crystal's structure and ground state.", "The magnetic order is undecided, since the lowest states are too close to rank with confidence."]}, "run_times": {"this_property": ["Choice of a supercell: 1 s on 16 vCPUs (Intel Xeon).", "The learned potential PET-OMat, relaxations of a supercell with a vacancy (161 atoms, 3 defect positions): 70 s on 16 vCPUs (Intel Xeon).", "r²SCAN relaxation in a fixed cell, 5 runs (12 k-points, spin-polarised): from 20 min (162 atoms, 5 steps) to 68 min (161 atoms, 15 steps) on 16 vCPUs (Intel Xeon), summing to 3.5 h.", "r²SCAN single point, 5 runs (spin-polarised): from 41 s (54 atoms, 36 k-points) to 20 min (161 atoms, 12 k-points) on 16 vCPUs (Intel Xeon), summing to 55 min.", "r²SCAN single point (161 atoms, 96 k-points, spin-polarised): 33 min on 32 vCPUs (Intel Xeon).", "Together these used 89 vCPU-hours.", "Its runs, timed or not, include those on the perfect crystal, but not any shared ones behind its element's energy."]}}